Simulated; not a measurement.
{"formula": "SrAg2GeSe2S2", "space_group": "C2", "property": "Seebeck coefficient against doping and temperature", "of": {"carriers": "electrons"}, "method": {"name": "Boltzmann equation at a constant relaxation time, on r²SCAN's bands with spin–orbit coupling", "program": "The DFT code and BoltzTraP2 26.3.1", "known_error": "In our tests on 18 doped crystals with gaps under 1 eV in r²SCAN, it missed 76 measured coefficients by 24 μV/K in the median, and nine in ten by under 100."}, "notes": ["BoltzTraP2 interpolated the bands from 287 k-points that symmetry leaves distinct, and misses further points near the edges by about 1 meV.", "The undoped values hang on the gap, and the coefficient above all on the assumption that electrons and holes have the same relaxation time. At 300 and 600 K they hold only for a perfect crystal, since a real one's defects can outnumber so few carriers. At 300 K the coefficient can be tens of μV/K off, since the sums count no state over 18 kT from the Fermi level.", "Each mass is that of one parabolic band with as many electrons and the same conductivity or Seebeck coefficient. Those are of the electrons alone, and count the undoped crystal's own among them.", "The values without an axis are for grains of all orientations side by side. In so low a symmetry the axes are the conductivity's principal ones, which are found anew at each doping and temperature.", "While one sign of carrier conducts, the coefficient depends on how the relaxation time changes with energy, and not on its length. The second set of values has scattering in proportion to the density of states, which in doped crystals missed measurements by more, nearly always falling short, and sometimes had the wrong sign.", "Doping only moves the Fermi level in the static crystal's bands, which is crude at 10²¹ per cm³. Phonon drag and polarons are left out, and whether the crystal can be so doped or so heated isn't calculated.", "The remaining notes are on the crystal's structure and ground state.", "r²SCAN puts Cu's and Ag's filled d levels too high, so such a compound's gap is typically 0.6 to 1.1 eV too narrow, and can close."], "caution": "Some of these results are doubtful; see the notes after them.", "values": {"net_doping_per_cm3": [1e+18, 1e+19, 1e+20, 1e+21], "seebeck_coefficient_microvolt_per_K": {"300 K": [-350, -182, -75, -38], "600 K": [-480, -294, -138, -66], "900 K": [-272, -360, -194, -87]}, "seebeck_coefficient_with_scattering_by_density_of_states_microvolt_per_K": {"300 K": [-262, -88, -34, 25], "600 K": [-373, -188, -64, 31], "900 K": [-195, -252, -99, 19]}, "seebeck_coefficient_by_axis_microvolt_per_K": {"best conducting": {"300 K": [-346, -176, -72, -43], "600 K": [-474, -288, -136, -70], "900 K": [-276, -358, -195, -90]}, "second": {"300 K": [-349, -180, -76, -42], "600 K": [-477, -293, -140, -70], "900 K": [-215, -360, -198, -92]}, "third": {"300 K": [-364, -196, -78, -23], "600 K": [-493, -304, -138, -50], "900 K": [-350, -364, -188, -73]}}, "conductivity_over_relaxation_time_1e18_per_ohm_m_s": {"300 K": [0.1, 0.97, 7.5, 45], "600 K": [0.084, 0.82, 7.0, 42], "900 K": [0.14, 0.7, 6.2, 38]}, "conductivity_over_relaxation_time_by_axis_1e18_per_ohm_m_s": {"best conducting": {"300 K": [0.14, 1.3, 9.5, 60], "600 K": [0.11, 1.1, 8.9, 56], "900 K": [0.18, 0.91, 7.9, 51]}, "second": {"300 K": [0.1, 0.93, 7.1, 45], "600 K": [0.08, 0.77, 6.6, 42], "900 K": [0.14, 0.66, 5.9, 38]}, "third": {"300 K": [0.067, 0.65, 5.8, 28], "600 K": [0.061, 0.6, 5.4, 27], "900 K": [0.094, 0.52, 4.6, 25]}}, "undoped_seebeck_coefficient_microvolt_per_K": {"300 K": -231, "600 K": -98, "900 K": -53}, "undoped_seebeck_coefficient_with_scattering_by_density_of_states_microvolt_per_K": {"300 K": -508, "600 K": -134, "900 K": -16}, "undoped_seebeck_coefficient_by_axis_microvolt_per_K": {"best conducting": {"300 K": -286, "600 K": -113, "900 K": -60}, "second": {"300 K": -81, "600 K": 1, "900 K": 25}, "third": {"300 K": -381, "600 K": -241, "900 K": -175}}, "undoped_conductivity_over_relaxation_time_1e18_per_ohm_m_s": {"300 K": 9e-06, "600 K": 0.0088, "900 K": 0.11}, "undoped_conductivity_over_relaxation_time_by_axis_1e18_per_ohm_m_s": {"best conducting": {"300 K": 1.2e-05, "600 K": 0.011, "900 K": 0.15}, "second": {"300 K": 9.6e-06, "600 K": 0.0094, "900 K": 0.12}, "third": {"300 K": 5.2e-06, "600 K": 0.0054, "900 K": 0.072}}, "undoped_carriers_of_each_sign_per_cm3": {"300 K": 52000000000000.0, "600 K": 5.9e+16, "900 K": 8.8e+17}, "fermi_level_above_the_conduction_band_bottom_eV": {"300 K": [-0.03, 0.04, 0.17, 0.46], "600 K": [-0.14, -0.02, 0.15, 0.44], "900 K": [-0.25, -0.1, 0.1, 0.41]}, "conductivity_mass_in_electron_masses": {"300 K": [0.27, 0.29, 0.38, 0.63], "600 K": [0.34, 0.35, 0.4, 0.67], "900 K": [0.4, 0.41, 0.46, 0.74]}, "seebeck_mass_in_electron_masses": {"300 K": [0.33, 0.38, 0.56, 1.3], "600 K": [0.46, 0.48, 0.58, 1.1], "900 K": [0.57, 0.58, 0.66, 1.0]}, "highest_power_factor_over_relaxation_time_1e10_W_per_m_K2_s": {"300 K": 6.5, "600 K": 18, "900 K": 30}, "doping_at_that_power_factor_per_cm3": {"300 K": 1e+21, "600 K": 1e+21, "900 K": 7e+20}, "seebeck_coefficient_at_that_power_factor_microvolt_per_K": {"300 K": -38, "600 K": -66, "900 K": -99}, "with_a_coefficient_of_at_least_100_microvolt_per_K": {"highest_power_factor_over_relaxation_time_1e10_W_per_m_K2_s": {"300 K": 4.4, "600 K": 14, "900 K": 30}, "doping_at_that_power_factor_per_cm3": {"300 K": 5e+19, "600 K": 2e+20, "900 K": 7e+20}, "seebeck_coefficient_at_that_power_factor_microvolt_per_K": {"300 K": -101, "600 K": -100, "900 K": -101}}, "gap_of_these_bands_eV": 0.6}, "structure": {"cell": {"a": 10.481, "b": 6.945, "c": 7.131, "beta": 131.74}, "sites": [["Ag", "4c", 0.1929, 0, 0.6766], ["Sr", "2a", 0, 1.0054, 0], ["Ge", "2b", 0, 0.4947, 0.5], ["Se", "4c", 0.1655, 0.6952, 0.8589], ["S", "4c", 0.1682, 0.3133, 0.4857]], "relaxed_in": "r²SCAN", "starting_structure": "a calculated one from the Open Quantum Materials Database"}, "ground_state": {"method": "r²SCAN", "program": "dft", "energy_above_hull_meV_per_atom": 7, "magnetic_order": "none"}, "notes_on_the_results": {"notes": ["The undoped crystal's own electrons and holes change the coefficient by 10 μV/K or more up to 10¹⁸ per cm³ at 900 K, and the second set's often at heavier doping and lower temperature too. Those values hang on the gap, and on giving electrons and holes the same relaxation time. r²SCAN usually makes a gap too narrow. HSE06 gives these bands a gap of 1.09 eV.", "The bands have a gap of 0.60 eV, against a gap of 0.60 eV without spin–orbit coupling.", "Within 0.3 eV of their bottom, the conduction bands have minima at Γ (one valley) and at the zone-boundary point k = (1, 0, 0) (one valley, 0.07 eV higher). Here k is in the reciprocal axes of the conventional cell. Valleys with a barrier of under 15 meV between them count as one.", "The highest power factor is sought among the dopings of 10¹⁷ to 10²¹ per cm³ that give the coefficient the carriers' own sign, and leave the Fermi level within 0.5 eV of the gap. At 300 and 600 K it is still rising at one of those limits. At 300, 600 and 900 K its coefficient is under 100 μV/K in size, so the carriers' own conduction of heat would leave a poor thermoelectric."]}, "run_times": {"this_property": ["r²SCAN+SOC single point with band energies, 4 runs (8 atoms, 100 k-points): from 25 s (bands at 99 k-points) to 37 s (bands at 114 k-points) on 16 vCPUs, summing to 2.0 min.", "BoltzTraP2, band interpolation and Boltzmann transport (8 atoms, 6 bands, 287 irreducible k-points): 12 s on 4 vCPUs (AMD EPYC).", "BoltzTraP2, band interpolation and search for valleys (8 atoms, 6 bands, 287 irreducible k-points): 9 s on 4 vCPUs (AMD EPYC).", "Together these used 33 vCPU-minutes."]}}